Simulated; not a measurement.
{"formula": "Ti2AlC", "space_group": "P6_3/mmc", "property": "the optical frequencies, with the atoms that move in each", "method": {"name": "lattice dynamics at Γ, starting from the crystal as relaxed in HSE06+D3", "program": "our DFT code", "run_in": "HSE06+D3", "as_run": ["Our DFT code calculated the vibrations at Γ from displacements in HSE06+D3, for the relaxed crystal. No second code here has checked a metal's vibrations in a hybrid."], "in_general": "The harmonic frequencies at the zone centre of the primitive cell are calculated in the ground state's own method and magnetic order, for a metal or an insulator. They leave out the longitudinal shift, anharmonicity and the rest of the zone, so they can't show that a crystal is stable. Against 15 or more crystals' measurements, r²SCAN's and HSE06's highest frequency was typically 2 or 3% off, more if soft. Our DFT code gives the force constants, or VASP the forces on displaced atoms, from which our own scripts take them. The scripts impose the crystal's symmetry and the acoustic sum rule, and find the modes."}, "notes": ["Our DFT code calculated the vibrations at Γ from displacements in HSE06+D3, for the relaxed crystal. No second code here has checked a metal's vibrations in a hybrid."], "values": {"lowest_optical_vibration_at_Γ_in_cm⁻¹": 109, "highest_vibration_at_Γ_without_the_longitudinal_shift_in_cm⁻¹": 698}, "structure": {"cell": {"a": 3, "c": 13.439}, "sites": [["Ti", "4f", "1/3", "2/3", 0.5845], ["Al", "2c", "1/3", "2/3", 0.25], ["C", "2a", 0, 0, 0]], "relaxed_in": "HSE06+D3", "starting_structure": "a calculated one from the Materials Project"}, "notes_on_the_results": {"notes": ["Optical vibrations at Γ in cm⁻¹, each with the element that has the largest share of its kinetic energy: 109 (×2, 89% Ti), 165 (×2, 93% Al), 165 (90% Ti), 199 (×2, 80% Al), 278 (76% Al), 292 (×2, 100% Ti), 293 (×2, 93% Ti), 353 (80% Al), 394 (100% Ti), 440 (76% Ti), 642 (90% C), 652 (90% C), 698 (×2, 89% C), 698 (×2, 89% C).", "Each element's frequency in cm⁻¹, if one of its atoms moved in every primitive cell, all in step, with the other atoms held, as a root mean square over sites and directions: Ti 294, Al 235 and C 645. That leaves out the forces between an atom and its own copies, the nearest 3.0 Å away, so an atom that moved alone could be far faster. The root mean square of all the frequencies at Γ, with the three acoustic ones as zero, is 401 cm⁻¹."]}, "run_times": {"this_calculation": ["Our DFT code, HSE06+D3 finite-difference Γ-point phonons with their ground state (8 atoms, 1,024 k-points): 15 min on 32 vCPUs (AMD EPYC).", "Our DFT code, r²SCAN+rVV10 single point with band energies (8 atoms, 507 k-points, bands at 174 k-points): 4 s on 16 vCPUs (AMD EPYC).", "Together these used 7.8 vCPU-hours."]}}